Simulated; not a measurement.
{"formula": "In3VO7", "space_group": "Cmcm", "property": "relaxed structure and formation energy", "method": {"name": "r²SCAN", "program": "dft", "known_error": "On oxides and halides in our tests, it missed measured formation enthalpies by 0.07 eV per atom and volumes by 1% on average. Its competing phases and elements may have used any of our builds. Put on one zero, their energies agreed within 0.13 meV per atom in nine of ten, but about one magnetic run in fifty ended in another state."}, "notes": ["A learned potential took the relaxation's first steps, and DFT finished it. No distortion of lower symmetry was looked for, except any that an order of spins or orbitals brings, so the crystal may be unstable against one.", "The hull is built from a list of measured and predicted phases of these elements, in the same method. Most of those were relaxed by a learned potential and then loosely by DFT, which in a few left the potential's cell as it was.", "In our tests the cohesive energies of 22 transition metals missed by 0.4 eV per atom on average, and a compound carries its elements' errors in proportion.", "A label such as In1 counts that element's sites, in the structure's order.", "The formation energy is relative to tetragonal In, bcc V and O₂ molecules.", "Our list of phases has no other structure of this formula, so none was compared.", "The gap in r²SCAN is typically 20 to 30% too narrow, by our tests."], "structure": {"cell": {"a": 10.263, "b": 7.384, "c": 6.953}, "sites": [["In", "4c", 0, 0.4403, 0.25], ["In", "8d", 0.25, 0.25, 0], ["V", "4c", 0, 0.9779, 0.25], ["O", "4a", 0, 0, 0], ["O", "8e", 0.3652, 0, 0], ["O", "8g", 0.1268, 0.1952, 0.25], ["O", "8g", 0.1326, 0.8257, 0.25]], "relaxed_in": "r²SCAN", "before_relaxation": {"source": "a calculated one from the Alexandria database", "space_group": "Cmcm", "cell": {"a": 10.39, "b": 7.499, "c": 7.063}, "sites": [["In", "4c", 0, 0.4426, 0.25], ["In", "8d", 0.25, 0.25, 0], ["V", "4c", 0, 0.9825, 0.25], ["O", "4a", 0, 0, 0], ["O", "8e", 0.3653, 0, 0], ["O", "8g", 0.1262, 0.1962, 0.25], ["O", "8g", 0.1336, 0.8268, 0.25]]}}, "values": {"formation_energy_eV_per_atom": -2.019, "energy_above_hull_meV_per_atom": 66, "cohesive_energy_eV_per_atom": 4.91, "band_gap_eV": 1.73, "gap_is_direct": false, "least_direct_gap_eV": 1.86, "density_g_per_cm3": 6.4, "volume_Å3_per_atom": 11.97, "magnetic_order": "none", "dimensions_of_bonding": 3, "is_polar": false, "nearest_neighbours_Å": {"V–O": 1.75, "In–O": 2.19}, "neighbours": {"In1": "6 O (2 at 2.23 and 4 at 2.26 Å) [distorted InO₆ trigonal prism]", "In2": "6 O at 2.19 Å [InO₆ octahedron, angles 75 to 105°]", "V": "6 O (2 at 1.75, 2 at 1.76 and 2 at 2.07 Å) [VO₆ octahedron, uneven bonds, angles 78 to 101°]", "O1": "2 V at 1.75 Å (180° apart)", "O2": "4 In (2 at 2.19 and 2 at 2.26 Å)", "O3": "1 V at 2.07 Å and 3 In (2 at 2.19 and 1 at 2.23 Å)", "O4": "1 V at 1.76 Å and 2 In at 2.19 Å"}, "shortest_distances_of_other_pairs_Å": {"In–In": 3.4, "In–V": 3.41, "V–V": 3.49}, "lowest_mixture_of_other_formulas": [{"formula": "InVO4", "space_group": "Cmcm", "share_of_atoms": 0.545, "formation_energy_eV_per_atom": -2.281, "structure_is_from": "the Materials Project"}, {"formula": "In2O3", "space_group": "Ia-3", "share_of_atoms": 0.455, "formation_energy_eV_per_atom": -1.851, "structure_is_from": "the Materials Project"}], "energy_above_that_mixture_meV_per_atom": 66}, "notes_on_the_results": {"notes": ["Through its 6 O, In1 shares edges with 6 In and 1 V, and corners with 4 In (In–O–In 120°). Through its 6 O, In2 shares edges with 4 In, and corners with 4 In (In–O–In 115 to 120°) and 4 V. Through its 6 O, V shares an edge with 1 In, and corners with 8 In and 2 V (V–O–V 180°).", "No moments survive from a start with parallel spins.", "The band gap is indirect, from a point near k = (0, 0, 0.42) to the zone-boundary point k = (1, 0, 0). The least direct gap lies at the zone-boundary point k = (1, 0, 0). Here k is in the reciprocal axes of the conventional cell."]}, "run_times": {"relaxation_and_ground_state": ["The learned potential PET-OMat, first guess at the structure, which DFT may not use (22 atoms): 12 s on 4 vCPUs (AMD EPYC).", "r²SCAN single point, 2 runs (22 atoms): 20 s (144 k-points) and 24 s (36 k-points, spin-polarised) on 4 vCPUs (Intel Xeon).", "r²SCAN relaxation (22 atoms, 36 k-points, 7 steps): 26 s on 4 vCPUs (Intel Xeon Platinum 8488C).", "r²SCAN single point with band energies, 3 runs (22 atoms, 36 k-points): from 9 s (bands at 18 k-points) to 29 s (bands at 7 k-points) on 4 vCPUs, summing to 49 s.", "Together these used 8.7 vCPU-minutes."]}}